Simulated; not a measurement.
{"formula": "LaNiSb3", "space_group": "Pbcm", "property": "electric field gradients and quadrupole couplings", "method": {"name": "r²SCAN", "program": "our DFT code", "known_error": "In our tests on 74 crystals, 83 quadrupole couplings of various elements lay typically 10% from the measured ones, and within 25% four times in five, though small ones can be far off."}, "notes": ["The gradients are for atoms at rest. Vzz is the tensor's principal value of largest size. A coupling is the size of eQVzz/h, for the isotope's tabulated quadrupole moment Q (Stone, IAEA, INDC(NDS)-0833, 2021). A site's number counts its element's sites in the structure's order.", "Spin–orbit coupling is left out, which can move the gradients at and beside Sb. In our tests it moved some heavy elements' by next to nothing, and Bi's in Bi₂Se₃ by over half.", "The gradient at Ni is less sure than the known error says. In our repeats of gradients over 0.3 × 10²¹ V/m² that passed our other checks, our DFT code's and VASP's sizes differed by over a quarter at 17 of 48 sites of Ni and 12 of 44 of Ir, against 4% of all others."], "caution": "Some of these results are doubtful; see the notes after them.", "values": {"sites": {"La1": {"Vzz_1e21_V_per_m2": -2.83, "asymmetry": 0.72, "isotope": "139La", "quadrupole_coupling_size_MHz": 14.1, "highest_NQR_line_MHz": 2.86}, "La2": {"Vzz_1e21_V_per_m2": 5.28, "asymmetry": 0.31, "isotope": "139La", "quadrupole_coupling_size_MHz": 26.3, "highest_NQR_line_MHz": 5.59}, "Ni": {"Vzz_1e21_V_per_m2": 1.31, "asymmetry": 0.91, "isotope": "61Ni", "quadrupole_coupling_size_MHz": 5.12, "highest_NQR_line_MHz": 2.89}, "Sb1": {"Vzz_1e21_V_per_m2": 3.37, "asymmetry": 0.99, "isotope": "121Sb", "quadrupole_coupling_size_MHz": 44.3, "highest_NQR_line_MHz": 11.7}, "Sb2": {"Vzz_1e21_V_per_m2": 23.6, "asymmetry": 0.73, "Vzz_axis": "along a", "isotope": "121Sb", "quadrupole_coupling_size_MHz": 310, "highest_NQR_line_MHz": 85.9}, "Sb3": {"Vzz_1e21_V_per_m2": 20.2, "asymmetry": 0.8, "Vzz_axis": "at 87° to its shortest bond (to Ni)", "isotope": "121Sb", "quadrupole_coupling_size_MHz": 265, "highest_NQR_line_MHz": 72.6}, "Sb4": {"Vzz_1e21_V_per_m2": 19.3, "asymmetry": 0.97, "Vzz_axis": "at 79° to its shortest bond (to Ni)", "isotope": "121Sb", "quadrupole_coupling_size_MHz": 254, "highest_NQR_line_MHz": 67.5}, "Sb5": {"Vzz_1e21_V_per_m2": -39.1, "asymmetry": 0.04, "Vzz_axis": "along a", "isotope": "121Sb", "quadrupole_coupling_size_MHz": 514, "highest_NQR_line_MHz": 154}}}, "structure": {"cell": {"a": 13.03, "b": 6.251, "c": 12.271}, "sites": [["La", "4c", 0.2009, 0.25, 0], ["La", "4d", 0.1968, 0.7223, 0.25], ["Ni", "8e", 0.4068, 0.5472, 0.6351], ["Sb", "4c", 0.4735, 0.25, 0], ["Sb", "4c", 0.7158, 0.25, 0], ["Sb", "4d", 0.2909, 0.2212, 0.25], ["Sb", "4d", 0.445, 0.5959, 0.25], ["Sb", "8e", 0.0027, 0.5135, 0.6239]], "relaxed_in": "r²SCAN", "starting_structure": "a measured one from the Crystallography Open Database"}, "ground_state": {"method": "r²SCAN", "program": "our DFT code", "energy_above_hull_meV_per_atom": 8, "magnetic_order": "none"}, "notes_on_the_results": {"notes": ["At Sb1, a coarser mesh of k-points changes the gradient by 9%.", "By Löwdin's projections, Sb2's p orbital along the axis of Vzz holds 1.08 electrons, and the two across it 1.30 each on average; Sb3's p orbital along the axis of Vzz holds 1.09 electrons, and the two across it 1.30 each on average; Sb5's p orbital along the axis of Vzz holds 1.39 electrons, and the two across it 1.01 each on average. These counts move charge from anions to cations, so they compare only between sites with like neighbours, and to about 0.03 electron. In our tests such counts followed large changes of a gradient, but not always those of about 10%.", "At La1, La2 and Ni, a coarser mesh of k-points may change the gradient by up to a quarter, or by 0.04 × 10²¹ V/m² where it is small.", "Where the asymmetry is near 1, Vzz's sign and axis say little."]}, "run_times": {"this_property": ["Our DFT code, r²SCAN single point with electric field gradients, 2 runs (40 atoms): 45 s (60 k-points) and 79 s (108 k-points) on 16 vCPUs (AMD EPYC).", "Our DFT code, r²SCAN single point (40 atoms, 90 k-points): 2.0 min on 16 vCPUs (AMD EPYC).", "Together these used 65 vCPU-minutes."]}}